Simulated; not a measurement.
{"formula": "CuMnBr3", "space_group": "P2_1/m", "property": "effective masses", "method": {"name": "r²SCAN+U+rVV10 without spin–orbit coupling or phonons, as the bare bands' conductivity masses, averaged over each edge's carriers at 300 K", "program": "The DFT code and BoltzTraP2 26.3.1"}, "notes": ["A carrier's mass is the harmonic mean over directions.", "The distance to the next band is the least at one k-point, among the states within 0.1 eV of the edge.", "The moments are held in their order, which a real crystal may have lost at 300 K. Another order, even of nearly the same energy, can halve or double a heavy mass.", "Values are capped at 50 mₑ. A heavier mass is only rough, and the interpolation's noise can make it far too light.", "These masses can depend strongly on the U, and with the same U two codes differed by a quarter in one of our tests. Real carriers in such a crystal may hop as small polarons, which are left out.", "The remaining notes are on the crystal's structure and ground state.", "r²SCAN binds monovalent Cu in halides too weakly against divalent Cu and the metal, by 0.3 to 0.5 eV for each Cu atom in our tests against measurement. So it makes the real CuCl, CuBr and CuI unstable, and halides with less Cu too stable.", "In our tests on five chlorides and bromides, the gap in r²SCAN with a U was up to 1.5 eV too narrow.", "r²SCAN+U+rVV10 can choose the wrong magnetic order, or give one to a crystal that really has none."], "caution": "Some of these results are doubtful; see the notes after them.", "values": {"electron_mass_mₑ": 0.35, "electron_masses_by_direction_mₑ": {"at 4° from [101]": 0.31, "along b": 0.36, "at 16° from [10−1]": 0.41}, "electron_density_of_states_mass_mₑ": 0.34, "effective_density_of_conduction_states_at_300_K_per_cm3": 5e+18, "distance_to_the_next_conduction_band_of_its_spin_eV": 0.2, "hole_mass_mₑ": 5.0, "hole_masses_by_direction_mₑ": {"along b": 1.7, "at 8° from [101]": "over 50", "at 11° from [10−1]": "over 50"}, "hole_density_of_states_mass_mₑ": 7.9, "effective_density_of_valence_states_at_300_K_per_cm3": 5.5e+20, "distance_to_the_next_valence_band_of_its_spin_eV": 0.01}, "structure": {"cell": {"a": 6.693, "b": 3.891, "c": 9.446, "beta": 88.54}, "sites": [["Cu", "2e", -0.0829, 0.25, 0.0719], ["Mn", "2e", 0.5675, 0.25, 0.6702], ["Br", "2e", 0.2615, 0.25, 0.493], ["Br", "2e", 0.5693, 0.25, 0.1626], ["Br", "2e", 0.9243, 0.25, 0.8132]], "relaxed_in": "r²SCAN+U+rVV10 (U = 1.7 eV on Mn)", "starting_structure": "a calculated one from the Alexandria database"}, "ground_state": {"method": "r²SCAN+U+rVV10", "program": "dft", "energy_above_hull_meV_per_atom": 34, "magnetic_order": "antiferromagnetic"}, "notes_on_the_results": {"notes": ["Holes: 1.69 mₑ along b, 160 at 8° from [101] and 650 at 11° from [10−1], with a harmonic mean of 5.00. Their density-of-states mass, with all bands and valleys, is 7.88 mₑ. At the edge's own wavevector, the next band of its spin lies 0.03 eV lower. Among the states within 0.1 eV of the edge, that vertical distance falls to about 0.01 eV.", "The magnetic cell is twice as large as the crystal's primitive cell. That folds the bands, so the next band can be the same one, brought from another wavevector.", "The remaining notes are on the crystal's structure and ground state.", "The crystal's relaxation moved far from the starting structure.", "The crystal's strongest bonds, judged by their lengths, formed layers before its relaxation, and now form a three-dimensional network."], "on_the_method": {"known_error": "We have no test on magnets or on bands as narrow as its holes', whose masses depend strongly on the functional and the U, and whose real carriers often hop as small polarons."}}, "run_times": {"this_property": ["r²SCAN+U+rVV10 single point with band energies, 6 runs (20 atoms, 80 k-points, spin-polarised): from 31 s (bands at 35 k-points) to 2.0 min (bands at 320 k-points) on 16 vCPUs, summing to 6.3 min.", "BoltzTraP2, band interpolation and Boltzmann transport (20 atoms, 20 bands, 316 irreducible k-points): 22 s on 4 vCPUs (AMD EPYC).", "Together these used 1.7 vCPU-hours."]}}